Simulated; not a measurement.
{"formula": "Sr15Pd5O24", "space_group": "R32", "property": "refractive index and optical absorption", "method": {"name": "r²SCAN by independent particles, moved to HSE06's gap, without excitons, local fields, phonons or spin–orbit coupling", "program": "dft", "known_error": "We have no test on magnets, and in our tests on 54 other crystals with direct gaps over 1.2 eV, it missed the refractive index measured below the gap by 3% on average."}, "notes": ["In a magnet one shift for all transitions is crude, and those within an ion's own shell, which colour many such crystals, are missing.", "The onsets share the error of HSE06's gap. In our one test on a magnet of a 4d or 5d metal HSE06's gap was about 2 eV wider than the measured one, and in 44 magnetic insulators of 3d metals it missed by 0.7 eV on average.", "The remaining notes are on the crystal's structure and ground state.", "r²SCAN can choose the wrong magnetic order, or give one to a crystal that really has none."], "caution": "The crystal's structure or ground state is in some doubt; see the notes after the results.", "structure": {"cell": {"a": 9.685, "c": 23.644}, "sites": [["Sr", "3a", 0, 0, 0], ["Sr", "6c", 0, 0, 0.2508], ["Sr", "9d", 0.3694, 0, 0], ["Sr", "9e", 0.3605, 0, 0.5], ["Sr", "18f", 0.002, 0.631, 0.2474], ["Pd", "3b", 0, 0, 0.5], ["Pd", "6c", 0, 0, 0.1254], ["Pd", "6c", 0, 0, 0.3763], ["O", "18f", 0.0239, 0.1854, 0.9247], ["O", "18f", 0.0247, 0.842, 0.1755], ["O", "18f", 0.0287, 0.1781, 0.4284], ["O", "18f", 0.0275, 0.8422, 0.6736]], "relaxed_in": "r²SCAN", "starting_structure": "a calculated one from the Materials Project"}, "values": {"refractive_index_at_long_wavelengths": 2.13, "electronic_permittivity": 4.56, "refractive_index_at_589_nm": 2.23, "refractive_index_at_589_nm_by_polarisation": {"across c": 2.2, "along c": 2.3}, "birefringence_at_long_wavelengths": 0.076, "birefringence_at_589_nm": 0.1, "abbe_number": 14, "onset_of_direct_absorption_at_1_per_μm_eV": 2.91, "onset_above_band_gap_eV": 0.01, "onset_of_direct_absorption_at_10_per_μm_eV": 4.02, "direct_absorption_at_589_nm_per_μm": 0, "efficiency_of_an_ideal_solar_cell_0.5_μm_thick_by_direct_absorption_percent": 3.2}, "ground_state": {"method": "r²SCAN", "program": "dft", "energy_above_hull_meV_per_atom": 20, "magnetic_order": "antiferromagnetic"}, "notes_on_the_results": {"notes": ["Every transition is moved up by 1.41 eV, which makes the least direct gap 2.91 eV, as in HSE06. That is also its band gap, to within 0.02 eV. The calculated cell, of 88 atoms, is nearly 4 copies of a smaller one, whose bands it folds together, so the least direct gap here may be an indirect gap of that smaller cell.", "The transition across r²SCAN's least direct gap is weak: its Kane energy 2|p|²/m is 0.04 eV, as a mean over polarisations (0.02 across c and 0.07 along c). Several states lie at each end, and the Kane energy is summed over those at one end. The first transition at that point whose mean Kane energy is 1 eV or more lies 1.69 eV higher.", "Up to 10 eV, the mean ε₂, smoothed by 0.1 eV, has peaks of 6.2 at 4.9 eV, 6.1 at 6.4 eV and 1.9 at 7.7 eV.", "Sunlight (AM1.5G) offers 2.5 mA/cm² above the band gap of 2.90 eV, of which a film 500 nm thick on a mirror, with no reflection at its front, absorbs 1.4. With only the radiative loss of a perfect absorber with that gap, a film's efficiency would be 3.2%.", "The remaining notes are on the crystal's structure and ground state.", "Another structure of this formula, one from the Materials Project in space group C2, lies 17 meV per atom below the crystal.", "Without a U, the gap in r²SCAN of a compound with moments on an open d shell can be several times too narrow."]}, "run_times": {"this_property": ["HSE06 single point with band energies (88 atoms, 4 k-points, bands at 2 k-points, spin-polarised): 3.1 min on 32 vCPUs (AMD EPYC).", "r²SCAN single point with independent-particle optics (88 atoms, 32 k-points, 852 bands, k·p interpolation between the k-points, spin-polarised): 7.4 min on 16 vCPUs (AMD EPYC).", "r²SCAN single point with independent-particle optics (88 atoms, 32 k-points, 1 k-point for the optics, 312 empty bands, spin-polarised): 8.8 min on 16 vCPUs (AMD EPYC).", "Together these used 5.9 vCPU-hours."]}}